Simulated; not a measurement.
{"formula": "Ni4TiGeO8", "space_group": "F-43m", "property": "lattice thermal conductivity", "of": {"temperature_K": 600}, "method": {"name": "the phonons' Boltzmann equation with three-phonon, four-phonon and isotope scattering but none by spins, and wave-like tunnelling between branches, on forces from r²SCAN+U", "program": "The DFT code, phono3py 4.13 and FourPhonon 1.3, with our own scripts for the force constants", "known_error": "In our test of r²SCAN near 300 K on 44 crystals that are bonded in three dimensions, it lay typically 13% above single crystals' measured values and 50% above polycrystals', and one in ten was off by a factor of 2. None of those was a metal or a magnet, or held hydrogen."}, "notes": ["The conductivity is a mean over directions, for the perfect lattice as it is at 0 K, whether or not that survives to this temperature.", "The force constants were fitted to the forces in 28 randomly displaced supercells, with Born charges found by perturbation theory with PBEsol+U, on the crystal as relaxed in that, with a U of 6.2 eV on Ni.", "The strongest bonds set the cubic forces' share, which says little of a loosely held atom.", "The carriers' medians are weighted by the heat that each mode carries, and that of the free path needn't be the product of the other two. These medians follow whichever modes still carry the heat, so more scattering can raise them.", "Branches are counted from the lowest at each wavevector.", "The phonons' mesh has 729 wavevectors, and a listed mode's share of the heat is that of all its equivalent wavevectors together. The modes nearest Γ also stand for the longer waves that the mesh misses, so their shares, and those of the lowest frequencies, depend on the mesh.", "Tunnelling between branches is in the conductivity, and is left out of the shares of the heat and of the medians.", "The crystal is taken as perfectly ordered, and any mixing of its elements on one kind of site, as in a solid solution, would usually lower the conductivity, and greatly if their masses differ widely.", "An element's sites are numbered in the order in which the structure lists them.", "The heat capacity and the diffusivity too are the vibrations' alone.", "Wavevectors q are in the reciprocal axes of the conventional cell.", "The remaining notes are on the crystal's structure and ground state.", "In our tests on oxides of divalent Mn or Ni, the gap in r²SCAN with a U was mostly too narrow, by up to 1.8 eV.", "r²SCAN+U can choose the wrong magnetic order, or give one to a crystal that really has none."], "values": {"conductivity_W_per_m_K": 12, "isotopically_pure_conductivity_W_per_m_K": 12, "conductivity_in_100_nm_grains_W_per_m_K": 7.1, "frequency_below_which_heat_is_carried_in_100_nm_grains_cm-1": {"50%": 107, "90%": 227}, "percent_of_heat_by_the_lowest_three_branches_in_100_nm_grains": 76, "lattice_thermal_diffusivity_mm2_per_s": 3.1, "isochoric_heat_capacity_MJ_per_m3_K": 3.75, "heat_carriers": {"median_free_path_nm": 50, "median_speed_km_per_s": 3.7, "median_lifetime_ps": 12, "percent_of_heat_capacity_that_carries_half_the_heat": 0.6}, "frequency_below_which_heat_is_carried_cm-1": {"50%": 77, "90%": 179}, "percent_of_heat_by_frequency_cm-1": {"0 to 50": 22, "50 to 75": 27, "75 to 100": 12, "100 to 125": 16, "125 to 150": 8, "150 to 175": 4, "175 to 200": 3, "200 to 225": 2, "225 to 250": 2, "over 250": 4}, "percent_of_heat_by_branch": {"1": 23, "2": 34, "3": 29, "4": 1, "5": 1, "6": 2, "7 to 42": 10}, "modes_that_carry_the_most_heat": [{"branch": 3, "at": "q = (1/9, 1/9, 1/9)", "equivalent_wavevectors": 8, "frequency_cm-1": 58, "speed_km_per_s": 7.4, "lifetime_ps": 43, "percent_of_heat": 12.2}, {"branch": 1, "at": "q = (2/9, 0, 0)", "equivalent_wavevectors": 6, "frequency_cm-1": 35, "speed_km_per_s": 3.9, "lifetime_ps": 84, "percent_of_heat": 4.6}, {"branch": 2, "at": "q = (2/9, 0, 0)", "equivalent_wavevectors": 6, "frequency_cm-1": 35, "speed_km_per_s": 3.9, "lifetime_ps": 84, "percent_of_heat": 4.6}, {"branch": 2, "at": "q = (2/9, 2/9, 0)", "equivalent_wavevectors": 12, "frequency_cm-1": 50, "speed_km_per_s": 3.9, "lifetime_ps": 45, "percent_of_heat": 4.2}, {"branch": 2, "at": "q = (1/3, 1/9, 1/9)", "equivalent_wavevectors": 24, "frequency_cm-1": 56, "speed_km_per_s": 3.7, "lifetime_ps": 26, "percent_of_heat": 3.8}, {"branch": 1, "at": "q = (1/9, 1/9, 1/9)", "equivalent_wavevectors": 8, "frequency_cm-1": 29, "speed_km_per_s": 3.6, "lifetime_ps": 53, "percent_of_heat": 3.6}, {"branch": 2, "at": "q = (1/9, 1/9, 1/9)", "equivalent_wavevectors": 8, "frequency_cm-1": 29, "speed_km_per_s": 3.6, "lifetime_ps": 53, "percent_of_heat": 3.6}, {"branch": 3, "at": "q = (1/3, 1/9, 1/9)", "equivalent_wavevectors": 24, "frequency_cm-1": 107, "speed_km_per_s": 6.8, "lifetime_ps": 7.2, "percent_of_heat": 3.6}], "heat_capacity_weighted_anharmonic_linewidth_percent_of_frequency": 2.8, "cubic_forces_at_classical_thermal_displacements_percent_of_harmonic": 23, "four_phonon_percent_of_heat_carrying_phonons_scattering": 7, "tunnelling_percent_of_conductivity": 6}, "structure": {"cell": {"a": 8.298}, "sites": [["Ni", "16e", 0.6256, 0.6256, 0.6256], ["Ti", "4a", 0, 0, 0], ["Ge", "4c", 0.25, 0.25, 0.25], ["O", "16e", 0.3744, 0.3744, 0.3744], ["O", "16e", 0.8723, 0.8723, 0.8723]], "relaxed_in": "r²SCAN+U (U = 2.4 eV on Ni and 1.4 eV on Ti)", "starting_structure": "a calculated one from the Materials Project"}, "ground_state": {"method": "r²SCAN+U", "program": "dft", "energy_above_hull_meV_per_atom": 2, "magnetic_order": "antiferromagnetic"}, "notes_on_the_results": {"notes": ["The forces are those of the antiferromagnetic state that was calculated, at 0 K. Its spins then have less symmetry than the crystal, so the fit averages the force constants over their domains, and misses the harmonic forces by 1.0%. Heat that the spins carry is left out, and so is their scattering of phonons. That scattering would lower the lattice's part, above all where the spins are disordered. In our test at 300 K, MnF₂, MnO and MnTe, and NiO and Fe₂O₃ with a U, came out at 0.7 to 1.4 times their measured conductivities, but Cr₂O₃ at 3.4 times.", "The conductivity would be 7% higher without four-phonon scattering, and unchanged in the relaxation-time approximation.", "Our own correction for the longest sound waves, which phono3py's mesh samples poorly, gives 15% of the conductivity.", "The grains' walls are taken to scatter every phonon. The conductivity in grains includes 0.68 W/(m K) of tunnelling, which was calculated again with the walls' scattering added to the modes' widths.", "Tunnelling isn't calculated again for the mean values without four-phonon scattering and with one isotope of each element, but is held at 0.68 W/(m K).", "By the fitted force constants, the lowest optical mode at Γ is 164 cm⁻¹, with 90% of its kinetic energy on Ni and 10% on O; and the lowest mode of the waves that double the cell, at L, is 114 cm⁻¹, moving the atoms mostly across the wavevector, with 64% of its kinetic energy on Ni and 24% on O (16% on O2). A mode can be low because its atoms are heavy, so these shares needn't show which atom is held most loosely.", "A separate calculation of its harmonic spectrum, by frozen waves, found no imaginary mode at its own wavevectors."]}, "run_times": {"this_property": ["Drawing of randomly displaced supercells: 2 s on 4 vCPUs (AMD EPYC).", "r²SCAN+U single point, 17 runs (spin-polarised): from 25 s (140 atoms, 2 k-points) to 1.8 min (140 atoms, 6 k-points) on 16 vCPUs, summing to 16 min.", "r²SCAN+U single point, 12 runs (spin-polarised): from 51 s (84 atoms, 4 k-points) to 8.0 min (112 atoms, 3 k-points) on 4 vCPUs, summing to 26 min.", "r²SCAN+U single point, 3 runs (140 atoms, spin-polarised): from 4 s (2 k-points) to 6 s (2×2×2 k-mesh) on one H100 GPU, summing to 14 s.", "PBEsol+U single point, 2 runs (28 atoms, spin-polarised): 13 s (36 k-points) and 52 s (150 k-points) on 4 vCPUs.", "PBEsol+U relaxation (28 atoms, 36 k-points, spin-polarised, 5 steps): 13 s on 16 vCPUs (AMD EPYC).", "PBEsol+U single point with band energies (28 atoms, 150 k-points, bands at 65 k-points, spin-polarised): 5 s on one H100 GPU.", "PBEsol+U single point with band energies (28 atoms, 150 k-points, bands at 32 k-points, spin-polarised): 67 s on 4 vCPUs (AMD EPYC 9R45).", "PBEsol+U DFPT permittivity and Born charges with their ground state (28 atoms, 64 k-points, 64-point k-mesh for the field's response in a reduced basis, spin-polarised): 4.7 min on 16 vCPUs (AMD EPYC).", "phono3py and FourPhonon, phonon Boltzmann transport with three-phonon scattering and randomly sampled four-phonon processes, after a fit of force constants to given forces (14 atoms, 729 three-phonon q-points): 98 s on 16 vCPUs (AMD EPYC).", "Together these used 8.0 vCPU-hours and 18 s of an H100."]}}